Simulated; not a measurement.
{"formula": "ScPS4", "space_group": "P-1", "property": "core-level shift in X-ray photoemission", "of": {"line": "Sc 2p", "reference": "scandium, in space group 194"}, "method": {"name": "r²SCAN without spin–orbit coupling, with a core electron taken out of one atom in a supercell of 48 atoms, and the valence electrons relaxed (ΔSCF). Our own script subtracts the reference crystal's result", "program": "VASP 6.6.1, with our DFT code and pydefect 0.10.1 for a charged supercell's images", "known_error": "In our tests on 31 lines of mostly covalent crystals with a gap and no oxygen or halogen, it missed the measured shifts by 0.3 eV on average, usually too high, and by about 0.9 in diamond, AlN and ZnS, while in ionic oxides most shifts were about 1 eV too high."}, "notes": ["The hole leaves the supercell charged. The screening part includes a correction of +0.38 eV for its periodic images, with the electrons' permittivity of 4.4 to 6.5 that our DFT code gives in r²SCAN.", "Counted from the valence band's top, as the known error's measurements of such crystals are too, a shift tells as much of that top as of the atom's charge. Counted from the Fermi level, as most spectra are, the line would lie higher by up to that top's real distance from the conduction band. The top is r²SCAN's, whose error differs between kinds of state, so a small shift between two crystals with unlike tops may be the functional's.", "A positive shift is a higher binding energy than the reference's. The initial-state part is from the level's depth in the ground state, and the screening part is positive where the hole is screened less well than in the reference. Satellites, vibrations and surfaces are left out.", "The level's depth is from the crystal's own cell, and the screening part from two runs of the supercell with the same settings, with the hole and without. There the hole's atom is a species of its own, and the others may have softer PAW files.", "The reference was calculated at its measured structure.", "The remaining notes are on the crystal's structure and ground state.", "The gap in r²SCAN+rVV10 is typically 20 to 30% too narrow, by our tests."], "structure": {"cell": {"a": 6.199, "b": 6.452, "c": 6.679, "alpha": 85.72, "beta": 88.61, "gamma": 81.59}, "sites": [["Sc", "2i", 0.2056, 0.1967, 0.0648], ["P", "2i", 0.3095, 0.7653, 0.8086], ["S", "2i", 0.0835, 0.0285, 0.7451], ["S", "2i", 0.1161, 0.5366, 0.7827], ["S", "2i", 0.4031, 0.7817, 0.0998], ["S", "2i", 0.423, 0.2612, 0.3677]], "relaxed_in": "r²SCAN+rVV10", "starting_structure": "a calculated one from the Materials Project"}, "values": {"binding_energy_from_the_valence_band_top_eV": 399.44, "binding_energy_shift_eV": 1.14, "initial_state_part_eV": -0.11, "screening_part_eV": 1.25, "counted_from": "the valence band's top", "reference_counted_from": "the Fermi level"}, "ground_state": {"method": "r²SCAN+rVV10", "program": "our DFT code", "energy_above_hull_meV_per_atom": 0, "magnetic_order": "none"}, "run_times": {"this_property": ["Our DFT code, r²SCAN DFPT permittivity and Born charges with their ground state (12 atoms, 90 k-points, 144-point k-mesh for the field's response in a reduced basis): 2.6 min on 16 vCPUs (Intel Xeon).", "pydefect, image-charge correction: 2 s on 4 vCPUs (AMD EPYC).", "Its runs, timed or not, include those on its reference."]}}